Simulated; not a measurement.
{"formula": "CaTi2O5", "space_group": "Cmcm", "property": "electric field gradients and quadrupole couplings", "method": {"name": "r²SCAN", "program": "dft", "known_error": "In our tests on 74 crystals, 83 quadrupole couplings of various elements lay typically 10% from the measured ones, and within 25% four times in five, though small ones can be far off."}, "notes": ["The gradients are for atoms at rest. Vzz is the tensor's principal value of largest size. A coupling is the size of eQVzz/h, for the isotope's tabulated quadrupole moment Q (Stone, IAEA, INDC(NDS)-0833, 2021). A site's number counts its element's sites in the structure's order.", "The remaining notes are on the crystal's structure and ground state.", "In a wide-gap oxide of Ti, V, Nb, Ta, Mo or W, the gap in r²SCAN is typically 0 to 15% below the measured edge of absorption, by our tests."], "caution": "Some of these results are doubtful; see the notes after them.", "values": {"sites": {"Ca": {"Vzz_1e21_V_per_m2": 2.82, "asymmetry": 0.5, "isotope": "43Ca", "quadrupole_coupling_size_MHz": 2.79, "highest_NQR_line_MHz": 0.582}, "Ti": {"Vzz_1e21_V_per_m2": 2.2, "asymmetry": 0.81, "Vzz_axis": "at 32° to its shortest bond (to O)", "isotope": "49Ti", "quadrupole_coupling_size_MHz": 13.1, "highest_NQR_line_MHz": 2.62}, "O1": {"Vzz_1e21_V_per_m2": 3.22, "asymmetry": 0.98, "isotope": "17O", "quadrupole_coupling_size_MHz": 1.99, "highest_NQR_line_MHz": 0.529}, "O2": {"Vzz_1e21_V_per_m2": -0.63, "asymmetry": 0.64, "isotope": "17O", "quadrupole_coupling_size_MHz": 0.389, "highest_NQR_line_MHz": 0.109}, "O3": {"Vzz_1e21_V_per_m2": 2.76, "asymmetry": 0.34, "isotope": "17O", "quadrupole_coupling_size_MHz": 1.71, "highest_NQR_line_MHz": 0.5}}}, "structure": {"cell": {"a": 3.682, "b": 10.386, "c": 10.536}, "sites": [["Ca", "4c", 0, 0.1997, 0.25], ["Ti", "8f", 0, 0.1238, 0.5665], ["O", "4c", 0, 0.8196, 0.25], ["O", "8f", 0, 0.0449, 0.105], ["O", "8f", 0, 0.3174, 0.0553]], "relaxed_in": "r²SCAN", "starting_structure": "a calculated one from the Open Quantum Materials Database"}, "ground_state": {"method": "r²SCAN", "program": "dft", "energy_above_hull_meV_per_atom": 74, "magnetic_order": "none"}, "notes_on_the_results": {"notes": ["Where the asymmetry is near 1, Vzz's sign and axis say little.", "The remaining notes are on the crystal's structure and ground state.", "The crystal lies 74 meV per atom above another structure of this formula, one built by analogy with a form of CaGe₂O₅, in space group Pbam."]}, "run_times": {"this_property": ["r²SCAN single point with electric field gradients (16 atoms, 180 k-points): 16 s on 4 vCPUs (AMD EPYC)."]}}